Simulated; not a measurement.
{"formula": "RbGe3As3", "space_group": "Pnma", "property": "point defect", "of": {"defect": "C on As's site", "site": ["As", "4c", 0.0409, 0.25, 0.8663]}, "method": {"name": "HSE06 supercell at one k-point, with the atoms held where r²SCAN+rVV10 left them after a search in PBEsol, and corrected for its size", "program": "VASP 6.6.1, with our DFT code for the band gap and the permittivities, and pydefect 0.10.1 for the correction"}, "notes": ["Only the nearest neighbours are listed, so longer bonds may be left out.", "A shallow level's depth isn't the hybrid's own, since the model takes its mass and permittivity from the study in r²SCAN."], "caution": "Some of these results are doubtful; see the notes after them.", "values": {"host_band_gap_eV": 1.22, "stable_charges": [0, -1], "transition_levels": [{"charges": "0/-1", "above_valence_band_eV": 0.06, "below_conduction_band_eV": 1.16, "kind": "shallow acceptor"}]}, "structure": {"cell": {"a": 9.999, "b": 3.823, "c": 19.118}, "sites": [["Rb", "4c", 0.2265, 0.25, 0.0424], ["Ge", "4c", 0.0181, 0.25, 0.6336], ["Ge", "4c", 0.311, 0.25, 0.342], ["Ge", "4c", 0.4117, 0.25, 0.7446], ["As", "4c", 0.0409, 0.25, 0.8663], ["As", "4c", 0.1156, 0.25, 0.4164], ["As", "4c", 0.2406, 0.25, 0.2209]], "relaxed_in": "r²SCAN+rVV10", "starting_structure": "a calculated one from the Materials Project"}, "ground_state": {"method": "r²SCAN+rVV10", "program": "our DFT code", "energy_above_hull_meV_per_atom": 0, "magnetic_order": "none"}, "notes_on_the_results": {"notes": ["Charges from +1 to −1 were calculated, in a supercell of 84 atoms whose images lie 10.0 Å apart. There, at one mean-value k-point, away from Γ, VASP relaxed twelve defect structures with PBEsol, and then, with r²SCAN+rVV10, the best at each charge that the defect held. A relaxation stops, often at its first step in the second functional, once it is predicted to gain under 4 meV more in the first or 8 meV in the second, and that gain is counted. One that runs out of steps may have up to 50 meV left. The size correction (after Kumagai and Oba) uses a static permittivity of 9.3 to 14.5 by axis. Of three sites it is on the one that is lowest at a charge of −1, by 0.11 and 0.16 eV in PBEsol. Its other charges were started only there, and on another site its levels may differ.", "VASP then ran HSE06 on two of the defect's structures and on the perfect cell, with the atoms held. Those are the states that were stable in r²SCAN or might become so, and the hybrid hasn't tested any other charge. The valence-band top is the perfect cell's highest level, moved by r²SCAN's step from its k-point to the true top, and the gap of 1.2 eV is HSE06's by our DFT code.", "As the Fermi level rises through the gap, the defect's charge goes from 0 to −1. (0/−1) is shallow: no deeper state of its hole was found, and a hydrogen-like model with a calculated band mass of 0.65 free-electron masses binds it by roughly 0.06 eV. No positive state was found to be stable in the gap.", "Counting from the valence-band top, the study from r²SCAN+rVV10's energies, in the same gap, has (0/−1) shallow, about 0.06 eV from the valence-band top by a hydrogen-like model.", "At a charge of −1, it has 3 Ge at 1.98 to 2.01 Å, where As had 3 Ge at 2.47 Å, and lies 0.4 Å off the site.", "In HSE06 some of the charge is in a band at a charge of 0, so that state is left out.", "These further numbers aren't settled. A state at a charge of 0 isn't counted, since some of the charge is in a band. If it is counted, then by HSE06's own states, at 0 and −1, (0/−1) lies 0.20 eV above the valence-band top. The energy of so spread a hole depends on the cell. At its one k-point, the perfect crystal's highest filled level lies 0.07 eV below the valence-band top, and the hole gains up to 0.06 eV by exchange with itself.", "The remaining notes are on the crystal's structure and ground state.", "At its size, the gap in r²SCAN+rVV10 is typically 20 to 40% too narrow, by our tests, and can be under half the real one."], "on_the_method": {"known_error": "Only two deep acceptors' levels were checked, which were 0.06 and 0.13 eV deeper than measured."}}, "run_times": {"this_property": ["Our DFT code, r²SCAN single point (28 atoms, 12 k-points): 31 s on 4 vCPUs (Intel Xeon Platinum 8488C).", "Our DFT code, r²SCAN single point (28 atoms, 72 k-points): 12 s on 16 vCPUs (AMD EPYC).", "Our DFT code, r²SCAN single point with band energies, 2 runs (28 atoms): 16 s (32 k-points, bands at 4 k-points) and 25 s (12 k-points, bands at 46 k-points) on 16 vCPUs (AMD EPYC).", "Our DFT code, r²SCAN single point with band energies, 2 runs (28 atoms, 12 k-points): 27 s (bands at 15 k-points) and 34 s (bands at 7 k-points) on 4 vCPUs (Intel Xeon 6975P-C).", "Our DFT code, HSE06 single point with band energies (28 atoms, 18 k-points, bands at 4 k-points): 6.1 min on 32 vCPUs (AMD EPYC).", "Our DFT code, r²SCAN DFPT Γ-point phonons, permittivity and Born charges with their ground state (28 atoms, 32 k-points, 216-point k-mesh for the density and further k-points of its own for the field's response): 5.0 min on 32 vCPUs (AMD EPYC).", "pydefect, finite-size charge corrections, 12 runs: 3 to 4 s each on 4 vCPUs (AMD EPYC), summing to 39 s.", "Its runs, timed or not, include those on the perfect crystal, and the semilocal search for the defect's structures."]}}